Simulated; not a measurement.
{"material": "amorphous SiO₂/largely crystalline HfO₂ with an oxide layer of 50% Ba and 50% Tl, at 10.9×10¹⁴ cations/cm²", "family": "thinner and thicker dipole layers between amorphous silica and largely crystalline hafnia", "design": {"dopant": "Tl", "codopant": "Ba", "share": 50, "cations": 12}, "added_cations_1e14_per_cm2": {"Ba": 5.44, "Tl": 5.44}, "method": "Learned potentials made this structure. NEP89 quenched the two films, and PET-MAD relaxed them, and then, with every mass set to 25 u, melted the middle of the stack at 5000 K, held it at 3200 K for 4.5 ps, cooled it to 1400 K in 9 ps and then to 100 K, and relaxed it. r²SCAN at 500 eV (PAW, Γ point, dipole correction) then relaxed it for up to 12 steps, towards 0.12 eV/Å. Atoms tagged 0 stayed where the potentials put them, and those tagged 2 moved as one body. The undoped stacks' and crystalline oxides' values were calculated beforehand in the DFT code, with the same PAW files. A threshold shift is the vacuum step of a blank, which is the same stack with a layer of HfO₂, less this stack's. The blank's layer has as many cations as this one. What HSE06 adds to the blank is taken from a blank with eight. No cell was tested for whether bonds still join the silica to the hafnia.", "check_against_measurements": "At this dose the method failed its check. With La, Al and Y, mean shifts from the blank were 0.37 V off, where predicting no shift gives 0.29, though the three came out in the measured order. From the stack with no layer, which wasn't the check's zero, they were 0.20 V off. The measured values were interpolated or scaled from other doses, and the other elements and quantities are unchecked at this one. No measured shift was compared for Ba. No measured shift was compared for Tl.", "limits": "There is no silicon channel, gate metal or fixed charge, and the layer was put at the interface by hand. The potentials have no explicit long-range electrostatics. PET-MAD's energies favour large dipoles more than r²SCAN's do, so it probably exaggerates differences between layers. The slab's free faces can set its gap. The melt's height is fixed by an assumed volume for each oxide, which the added thickness mostly repeats.", "note": "This is one small glass. Its step scatters from glass to glass by 0.6 to 1.2 V, depending on the layer, so only the mean of many is a prediction. A state's shares are as the DFT code divides it among the atoms, and another division would give other shares.", "zero_of_the_shifts": "The blank only adds HfO₂ to HfO₂, which should shift nothing, yet its vacuum step lies 0.41 ± 0.05 V from that of the stack with no layer, for an unknown cause. So the zero of these shifts is unsure by about that much, and those from the blank were mostly more negative than the measured ones.", "threshold_shift_of_all_cells_V": {"mean": -1.543, "standard_error": 0.081, "cells": 124, "mean_from_the_stack_with_no_layer": -1.138}, "r2SCAN": {"vacuum_step_hafnia_less_silica_eV": 1.542, "slab_gap_eV": 1.88, "highest_filled_state_shares": {"O": 0.67, "Si": 0.0, "Hf": 0.02, "Tl": 0.29, "Ba": 0.02}, "lowest_empty_state_shares": {"O": 0.63, "Si": 0.36, "Hf": 0.0, "Tl": 0.0, "Ba": 0.01}, "threshold_shift_V": -3.32, "largest_force_left_eV_per_angstrom": 1.199, "dopants": {"Ba": {"effective_coordination_number": 4.2, "oxygen_bond_angstrom": 2.634, "share_of_its_oxygens_on_Si": 0.43, "share_of_its_oxygens_on_Hf": 0.52}, "Tl": {"effective_coordination_number": 2.39, "oxygen_bond_angstrom": 2.392, "share_of_its_oxygens_on_Si": 0.31, "share_of_its_oxygens_on_Hf": 0.62}}, "Si_O_Si_bridges": 44, "oxygens_on_one_Si": 7, "O_O_bonds": 0}, "structure_from_the_learned_potentials": {"cell_angstrom": [10.5, 10.5, 31.0], "elements": "O O O Si O O Si Si O O O O O O Si O O Si Si O O O Si O O Si Si Si Si O O O Si Si O O O O O O O O O Si O Si O O O O O O Si Si Si O Si O Si O Si O O Si O Si Si O O O O O O O Hf O O O Hf O O O Hf O O O O Hf Hf Hf O Hf Hf Hf O Hf Hf O Hf O Hf Hf O O O Hf Hf O O O O O Hf O O O Hf O O O Hf Hf O Hf O Hf Hf O O O O O O O O O Hf O O O O O O O Tl O Tl O O O Ba Ba O Tl Ba Tl Ba Tl Ba O O O Ba Tl O", "tags": "001010111011001110000110000011110101011110001100110011000111111100001100212122211211121222112121112111212212211112122212222121111112221122221212111111111111111111111", "positions_angstrom": [[1.993, 1.491, 8.961], [4.124, 2.274, 7.564], [4.802, 8.248, 12.256], [9.264, 4.665, 6.039], [0.544, 8.218, 10.172], [5.684, 2.677, 5.532], [4.745, 10.056, 9.648], [3.701, 4.185, 11.22], [8.5, 0.192, 10.75], [8.797, 4.752, 7.594], [7.292, 8.495, 12.726], [0.96, 5.685, 9.675], [2.145, 7.383, 8.024], [10.11, 0.345, 8.716], [6.509, 5.394, 10.707], [0.114, 6.377, 12.098], [3.454, 3.66, 9.73], [0.971, 0.713, 7.953], [4.201, 2.12, 5.958], [4.209, 0.537, 5.596], [8.827, 8.846, 6.049], [3.955, 2.909, 12.141], [8.642, 0.026, 9.247], [0.707, 1.694, 6.67], [6.186, 9.282, 6.029], [2.077, 8.446, 6.791], [9.853, 7.606, 6.359], [4.667, 9.713, 6.417], [4.941, 1.634, 11.966], [3.444, 9.244, 10.23], [7.74, 4.807, 11.643], [6.695, 4.738, 9.232], [0.854, 7.152, 8.988], [8.82, 3.615, 11.403], [7.365, 2.613, 7.663], [5.021, 5.103, 11.29], [4.688, 10.034, 8.005], [3.24, 10.474, 15.394], [2.627, 3.628, 16.601], [2.275, 7.578, 11.948], [4.541, 0.878, 13.37], [10.065, 7.369, 7.985], [2.804, 2.816, 5.385], [7.881, 3.848, 8.581], [4.651, 0.996, 10.476], [7.411, 2.166, 13.514], [1.689, 9.894, 7.396], [1.978, 3.761, 7.662], [10.437, 3.933, 11.442], [6.64, 6.974, 10.655], [3.549, 8.567, 6.116], [7.71, 10.076, 8.052], [2.966, 0.519, 13.924], [0.869, 5.232, 11.218], [2.926, 2.761, 8.531], [8.186, 3.61, 5.366], [1.425, 3.113, 6.277], [6.08, 9.379, 10.276], [0.674, 7.892, 11.783], [6.912, 3.413, 14.392], [6.303, 8.316, 11.517], [8.827, 2.583, 12.662], [6.48, 2.017, 12.13], [3.347, 8.76, 11.789], [9.304, 6.249, 5.623], [7.235, 2.443, 6.041], [7.643, 9.903, 6.442], [7.726, 0.898, 5.75], [8.644, 3.125, 9.849], [2.332, 4.846, 11.809], [0.268, 4.088, 5.706], [0.856, 7.983, 5.808], [8.312, 4.805, 25.581], [1.878, 1.127, 21.365], [1.767, 3.053, 25.205], [6.984, 8.388, 21.819], [8.309, 1.306, 25.577], [0.296, 10.054, 23.82], [9.682, 8.303, 24.106], [4.368, 1.343, 21.935], [4.092, 8.256, 21.918], [0.294, 3.055, 23.818], [9.714, 6.554, 17.59], [9.474, 1.315, 22.006], [6.615, 3.083, 19.778], [3.019, 10.06, 23.622], [1.991, 8.963, 20.365], [1.768, 10.054, 25.207], [1.768, 6.552, 25.201], [7.019, 6.553, 25.209], [0.313, 8.142, 18.107], [3.158, 2.885, 21.494], [4.434, 8.305, 24.104], [3.294, 10.081, 21.43], [3.062, 8.306, 25.573], [8.083, 9.982, 21.487], [7.737, 6.593, 21.5], [9.836, 10.167, 19.945], [7.015, 3.053, 25.206], [5.609, 4.862, 17.092], [7.852, 3.136, 21.55], [10.474, 4.921, 20.391], [0.619, 1.304, 25.633], [9.306, 6.541, 19.772], [3.062, 4.803, 25.572], [9.682, 1.304, 24.106], [0.167, 1.492, 20.415], [5.871, 8.307, 25.634], [5.544, 3.052, 23.816], [6.353, 1.296, 17.746], [3.565, 6.043, 19.429], [9.347, 3.099, 20.042], [5.87, 1.106, 19.675], [3.021, 6.555, 23.618], [1.189, 6.472, 20.99], [5.546, 6.555, 23.819], [4.429, 1.303, 24.106], [0.621, 4.806, 25.631], [9.549, 8.337, 21.883], [8.27, 10.054, 23.622], [7.017, 10.054, 25.206], [9.68, 4.804, 24.106], [8.312, 8.304, 25.579], [3.166, 6.561, 21.333], [0.621, 8.301, 25.632], [2.025, 3.406, 18.44], [0.181, 8.227, 20.226], [7.119, 10.008, 19.629], [6.821, 4.81, 21.775], [1.41, 3.511, 20.601], [6.542, 6.582, 19.867], [8.269, 6.554, 23.623], [0.296, 6.553, 23.812], [5.87, 4.804, 25.63], [6.982, 1.254, 21.468], [9.351, 4.84, 21.999], [4.433, 4.803, 24.102], [5.868, 1.303, 25.632], [3.015, 3.049, 23.619], [3.061, 1.305, 25.581], [3.75, 2.934, 19.488], [8.266, 3.057, 23.622], [1.055, 1.689, 18.475], [5.548, 10.055, 23.813], [5.424, 4.827, 19.383], [0.532, 4.868, 18.38], [5.812, 9.464, 14.76], [7.596, 0.828, 14.364], [4.202, 10.462, 19.665], [8.081, 7.518, 17.179], [7.267, 5.876, 15.151], [8.489, 10.119, 17.538], [2.688, 9.943, 12.683], [3.628, 6.137, 16.844], [0.482, 0.915, 11.65], [7.985, 3.292, 17.751], [2.487, 9.846, 17.792], [5.753, 8.152, 18.487], [0.924, 4.023, 14.782], [9.755, 5.638, 15.84], [0.059, 9.092, 12.57], [1.847, 1.65, 13.77], [4.987, 2.515, 15.987], [9.012, 9.092, 14.263], [3.91, 4.762, 21.89]]}, "structure_after_r2SCAN": {"cell_angstrom": [10.5, 10.5, 31.0], "elements": "O O O Si O O Si Si O O O O O O Si O O Si Si O O O Si O O Si Si Si Si O O O Si Si O O O O O O O O O Si O Si O O O O O O Si Si Si O Si O Si O Si O O Si O Si Si O O O O O O O Hf O O O Hf O O O Hf O O O O Hf Hf Hf O Hf Hf Hf O Hf Hf O Hf O Hf Hf O O O Hf Hf O O O O O Hf O O O Hf O O O Hf Hf O Hf O Hf Hf O O O O O O O O O Hf O O O O O O O Tl O Tl O O O Ba Ba O Tl Ba Tl Ba Tl Ba O O O Ba Tl O", "tags": "001010111011001110000110000011110101011110001100110011000111111100001100212122211211121222112121112111212212211112122212222121111112221122221212111111111111111111111", "positions_angstrom": [[1.993, 1.491, 8.961], [4.124, 2.274, 7.564], [4.827, 8.104, 12.086], [9.264, 4.665, 6.039], [0.531, 8.216, 10.168], [5.684, 2.677, 5.532], [4.721, 10.003, 9.652], [3.754, 4.107, 11.258], [8.536, 0.03, 10.763], [8.797, 4.752, 7.594], [7.388, 8.289, 12.512], [1.009, 5.69, 9.648], [2.145, 7.383, 8.024], [10.11, 0.345, 8.716], [6.502, 5.373, 10.626], [0.09, 6.323, 12.025], [3.499, 3.576, 9.754], [0.971, 0.713, 7.953], [4.201, 2.12, 5.958], [4.209, 0.537, 5.596], [8.827, 8.846, 6.049], [4.081, 2.853, 12.185], [8.673, -0.084, 9.272], [0.707, 1.694, 6.67], [6.186, 9.282, 6.029], [2.077, 8.446, 6.791], [9.853, 7.606, 6.359], [4.667, 9.713, 6.417], [4.956, 1.49, 12.042], [3.442, 9.124, 10.141], [7.767, 4.816, 11.53], [6.637, 4.671, 9.162], [0.854, 7.152, 8.988], [8.883, 3.65, 11.323], [7.365, 2.613, 7.663], [5.06, 5.053, 11.271], [4.688, 10.034, 8.005], [3.246, 10.064, 15.365], [2.482, 3.26, 16.701], [2.257, 7.477, 11.874], [4.512, 0.755, 13.419], [10.065, 7.369, 7.985], [2.804, 2.816, 5.385], [7.881, 3.848, 8.581], [4.592, 0.899, 10.528], [7.582, 1.99, 13.434], [1.689, 9.894, 7.396], [1.978, 3.761, 7.662], [10.486, 3.908, 11.274], [6.603, 6.937, 10.403], [3.549, 8.567, 6.116], [7.71, 10.076, 8.052], [2.982, 0.247, 13.954], [0.931, 5.206, 11.207], [2.926, 2.761, 8.531], [8.186, 3.61, 5.366], [1.425, 3.113, 6.277], [6.101, 9.363, 10.19], [0.652, 7.842, 11.794], [6.979, 3.168, 14.311], [6.323, 8.23, 11.382], [8.873, 2.579, 12.503], [6.542, 1.688, 12.145], [3.362, 8.623, 11.707], [9.304, 6.249, 5.623], [7.235, 2.443, 6.041], [7.643, 9.903, 6.442], [7.726, 0.898, 5.75], [8.652, 3.108, 9.793], [2.382, 4.781, 11.764], [0.268, 4.088, 5.706], [0.856, 7.983, 5.808], [8.047, 4.108, 25.532], [1.63, 0.483, 21.317], [1.503, 2.355, 25.156], [6.738, 7.78, 21.785], [8.045, 0.608, 25.528], [0.032, 9.356, 23.771], [9.418, 7.605, 24.058], [4.107, 0.604, 21.914], [3.744, 7.502, 21.803], [0.03, 2.357, 23.769], [9.404, 5.95, 17.584], [9.244, 0.679, 21.939], [6.492, 2.316, 19.752], [2.755, 9.363, 23.573], [1.661, 8.445, 20.233], [1.504, 9.356, 25.159], [1.504, 5.854, 25.152], [6.755, 5.855, 25.16], [-0.061, 7.567, 18.084], [2.94, 2.181, 21.459], [4.17, 7.608, 24.055], [3.012, 9.366, 21.384], [2.798, 7.608, 25.525], [7.819, 9.371, 21.437], [7.404, 5.93, 21.452], [9.593, 9.589, 19.881], [6.751, 2.355, 25.157], [4.868, 5.117, 15.487], [7.62, 2.456, 21.486], [10.21, 4.306, 20.344], [0.355, 0.607, 25.585], [8.913, 5.889, 19.771], [2.798, 4.105, 25.523], [9.418, 0.606, 24.057], [-0.033, 0.922, 20.336], [5.607, 7.61, 25.585], [5.28, 2.355, 23.767], [5.818, 0.65, 17.651], [2.936, 4.829, 19.318], [9.135, 2.476, 19.988], [5.511, 0.544, 19.687], [2.757, 5.857, 23.569], [0.94, 5.88, 20.929], [5.282, 5.858, 23.77], [4.165, 0.605, 24.057], [0.357, 4.109, 25.582], [9.307, 7.717, 21.839], [8.006, 9.356, 23.574], [6.753, 9.356, 25.157], [9.416, 4.106, 24.058], [8.048, 7.606, 25.53], [2.961, 5.73, 21.172], [0.357, 7.603, 25.583], [2.055, 3.136, 18.576], [-0.078, 7.59, 20.199], [6.824, 9.441, 19.572], [6.606, 4.104, 21.767], [1.202, 2.966, 20.66], [5.882, 5.952, 20.075], [8.005, 5.856, 23.574], [0.032, 5.855, 23.763], [5.606, 4.106, 25.582], [6.685, 0.571, 21.512], [9.128, 4.135, 21.97], [4.169, 4.106, 24.053], [5.604, 0.605, 25.583], [2.751, 2.352, 23.57], [2.797, 0.608, 25.533], [3.604, 2.083, 19.544], [8.002, 2.36, 23.573], [0.935, 1.375, 18.444], [5.284, 9.357, 23.764], [5.384, 4.28, 18.628], [0.166, 4.275, 18.326], [5.477, 9.412, 15.73], [8.19, 0.76, 14.222], [3.938, 9.717, 19.642], [7.75, 6.924, 17.213], [7.067, 5.751, 14.804], [8.32, 9.383, 17.633], [2.73, 9.822, 12.585], [3.109, 6.004, 16.449], [0.418, 0.855, 11.877], [7.741, 2.376, 17.784], [2.121, 9.536, 17.809], [5.397, 7.602, 18.649], [0.175, 2.97, 15.694], [9.504, 5.198, 15.785], [0.052, 8.994, 12.648], [1.836, 1.362, 13.909], [4.699, 2.646, 15.685], [8.765, 8.927, 14.261], [3.69, 4.053, 21.913]]}, "run_times": ["melt and quench of 2 cells with the learned potential PET-MAD, 64 runs (165 atoms): 3,746 to 5,618 s each on 4 vCPUs (AMD EPYC).", "r²SCAN relaxation, 124 runs (165 atoms): 135 to 843 s each on 16 vCPUs (AMD EPYC, Intel Xeon).", "HSE06 single point, 4 runs (165 atoms): 507 to 550 s each on 16 vCPUs (AMD EPYC)."]}